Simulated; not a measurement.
{"formula": "NiGaTe", "space_group": "R-3m", "property": "plasma frequency and Fermi velocity", "method": {"name": "r²SCAN+rVV10", "program": "The DFT code and BoltzTraP2 26.3.1", "known_error": "In our tests on 28 metals, its plasma frequencies missed the measured ones by 13% in the median and were mostly too high, most of all in the magnets Fe and FeSn, at 1.7 and 2.6 times the measured."}, "notes": ["BoltzTraP2 interpolated the bands from 264 irreducible k-points. The sums over the Fermi surface are at 300 K, without spin–orbit coupling. The plasma frequency is Drude's, unscreened. All electrons are taken to have one mean free path λ, which isn't calculated. Correlations that make electrons heavier are left out."], "structure": {"cell": {"a": 3.963, "c": 25.367}, "sites": [["Ni", "6c", 0, 0, 0.1012], ["Ga", "6c", 0, 0, 0.1963], ["Te", "6c", 0, 0, 0.3919]], "relaxed_in": "r²SCAN+rVV10", "starting_structure": "a calculated one from the Alexandria database"}, "values": {"plasma_frequency_eV": 4.72, "rms_fermi_velocity_1e5_m_per_s": 6.68, "resistivity_times_mean_free_path_1e-16_ohm_m2": 15.0, "lowest_plasma_frequency_eV": 3.44, "highest_plasma_frequency_eV": 5.24, "resistivity_times_mean_free_path_along_best_axis_1e-16_ohm_m2": 12.2, "resistivity_times_mean_free_path_along_worst_axis_1e-16_ohm_m2": 27.9}, "ground_state": {"method": "r²SCAN+rVV10", "program": "dft", "energy_above_hull_meV_per_atom": 35, "magnetic_order": "none"}, "notes_on_the_results": {"notes": ["The plasma frequency is 5.24 eV in the ab plane and 3.44 along c, with a root mean square of 4.72. On their own k-mesh, these sums have 0.37 states per eV and atom at the Fermi level.", "The resistivity times λ is 12.2 × 10⁻¹⁶ Ω m² in the ab plane and 27.9 along c, with a harmonic mean of 15.0."]}, "run_times": {"this_property": ["r²SCAN+rVV10 single point with band energies (6 atoms, 400 k-points, bands at 80 k-points): 9 s on 4 vCPUs (AMD EPYC).", "r²SCAN+rVV10 single point with band energies, 2 runs (6 atoms, 400 k-points): 6 s (bands at 264 k-points) and 10 s (bands at 320 k-points) on 16 vCPUs (AMD EPYC).", "BoltzTraP2, band interpolation and Boltzmann transport, 2 runs (6 atoms, 6 bands): 8 s (80 irreducible k-points) and 9 s (264 irreducible k-points) on 4 vCPUs (AMD EPYC).", "Together these used 6.0 vCPU-minutes."]}}